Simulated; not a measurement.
{"formula": "YFe2B2", "space_group": "I4/mmm", "property": "phonon-limited electrical resistivity", "method": {"name": "An attempt at harmonic phonons and their coupling to each spin's electrons by linear response in PBEsol, without spin–orbit coupling, and then at the Boltzmann equation with the spins held as they came out, whose result our own script scales to the converged plasma energies", "program": "dft"}, "notes": ["Magnons and disorder of the spins are left out. They add to the resistivity and mix the two spins' currents, the more so the nearer the ordering temperature is, which isn't calculated here.", "These numbers are for spins that are held in order, which can itself make directions differ. If the real crystal orders only below 300 K, or not at all, then at 300 K its current isn't polarised, and any disordered moments may scatter more than the phonons do.", "It's in PBEsol since we don't run r²SCAN's linear response on magnets.", "The remaining notes are on the crystal's structure and ground state.", "r²SCAN puts the magnetic metals Cr, Fe and Co too low in energy beside many of their compounds, so one that has been made can seem unstable, most of all where that element is among its competing phases.", "r²SCAN can give a metal moments that are too large, or that the real one lacks, and can choose the wrong order."], "caution": "Some of these results are doubtful; see the notes after them.", "values": {"resistivity_300K_microohm_cm": null}, "structure": {"cell": {"a": 3.461, "c": 9.954}, "sites": [["Y", "2a", 0, 0, 0], ["Fe", "4d", 0, 0.5, 0.25], ["B", "4e", 0, 0, 0.3667]], "relaxed_in": "r²SCAN", "starting_structure": "a calculated one from the Materials Project"}, "ground_state": {"method": "r²SCAN", "program": "dft", "energy_above_hull_meV_per_atom": 48, "magnetic_order": "ferromagnetic", "kind_of_order_is_decided_in_this_method": false}, "notes_on_the_results": {"notes": ["No value is given. PBEsol loses or turns 63% of its moments, so the response would be of another state than the ground state's. Either state may be the real one.", "The run's numbers follow all the same. They may be far off.", "The DFT code relaxed the crystal again in PBEsol, starting from the ground state's magnetic order, where its volume is 0.6% smaller, its cell's proportions change by 10% and its atoms move by up to 0.24 Å. The moments within its atoms' spheres are 64% below the ground state's, and its net moment is 1.24 μB per formula unit, against the ground state's 2.94. Linear response gave its harmonic phonons and their coupling to each spin's electrons, on a mesh that stands for a supercell 14 Å wide.", "With the spins held as they came out, the Boltzmann equation gives a perfect crystal 26.4 μΩ cm from phonons at 300 K, as the inverse of its mean conductivity. It is 23.5 in the plane of a and b, and 35.0 along c. The mean free path, weighted by the current, is 5.45 nm.", "Carriers, in PBEsol: those of the majority spin have a plasma energy of 2.87 eV and 0.22 states per eV per atom, with λ = 0.35 and λ_tr = 0.34. Those of the minority have a plasma energy of 2.98 eV and 0.51 states per eV per atom, with λ = 0.67 and λ_tr = 0.67. λ_tr counts each collision by how much it turns the current.", "By Ziman's formula, each spin's conductivity goes as its plasma energy squared over λ_tr. If only phonons scatter, and no collision flips a spin, the current's spin polarisation is then +28% in the mean over directions, and runs from +21% to +49% with the direction.", "By Drude's formula, the resistivity is scaled from the plasma energies on the Fermi surface's mesh to the converged ones. On half as many points along each axis of that mesh, it differs by up to 6%. For a spin that carries much of the current, the density of states on the mesh for the Fermi surface is 5% below the converged one, so λ is probably about as much too low. The phonons' own mesh wasn't refined. At q = (0.5, 0, 0.5) in the reciprocal axes of the cell that is given, where a distortion would double the primitive cell, the phonons are merely interpolated, so an instability there could be missed.", "The remaining notes are on the crystal's structure and ground state.", "Learned potentials relaxed some other structures of this formula and put them higher, and DFT didn't calculate them, so one may still be lower.", "The magnetic order is undecided, since the lowest states are too close to rank with confidence."], "on_the_method": {"known_error": "It leaves out magnons and disorder of the spins, and in our tests it gave 0.24 to 0.79 times the measured resistivities of seven magnets that are ordered at 300 K, and Fe's current a polarisation of 21%, against 77% measured in a film (arXiv:2412.20531). Those runs had passed the checks that this one failed."}}, "run_times": {"this_property": ["PBEsol single point, 2 runs (5 atoms, spin-polarised): 4 s (147 k-points) and 10 s (1,600 k-points) on 4 vCPUs (AMD EPYC).", "PBEsol relaxation, 2 runs (5 atoms, 800 k-points, spin-polarised): 9 s (2 steps) and 17 s (8 steps) on 4 vCPUs (AMD EPYC).", "PBEsol DFPT electron–phonon coupling with its ground state and Boltzmann resistivity (5 atoms, 256 k-points, 32-point q-mesh, 6,912-point fine k- and q-mesh, spin-polarised): 9.0 min on 16 vCPUs (AMD EPYC).", "Together these used 2.4 vCPU-hours."]}}